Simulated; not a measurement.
{"material": "amorphous Ta₀.₆Ge₀.₄O₂.₃ on 4H-SiC", "family": "amorphous insulators on GaN and silicon carbide", "design": {"channel": "4H-SiC", "host": "Ta", "guest": "Ge", "share": 0.4, "nitrogen": 0}, "what": "one periodic stack of amorphous Ta₀.₆Ge₀.₄O₂.₃ and 4H-SiC(0001), with two interfaces", "formula": "Ta18C120Ge12H24O81Si120", "method": "Quenched from the melt with the learned potential PET-MAD, and partly relaxed in r²SCAN with the channel's inner planes held. The barriers use this stack's line-up, HSE06 edges for the channel, and dielectric-dependent PBE0 edges for the vibrating glass. The channel is two mirrored halves, whose backs are capped with hydrogen and face each other across a gap.", "check_against_measurements": {"summary": "Barriers for holes were compared with 18 photoemission values from three groups, mostly of simple oxides on GaN. A change of insulator within one group's values was 0.63 eV off, against 1.03 eV for predicting no change, but among the metal oxides alone it was hardly better than predicting no change. Barriers for electrons failed the same check (1.6 eV off, no better than no change), and oxynitrides, the interface's own dipole and the other properties are unchecked.", "properties": {"barrier for holes": {"bar": "missed, with an error in a change of 0.63 eV, where 0.5 was allowed and predicting no change gives 1.03", "least_change_taken_as_resolved": "0.65 eV"}}, "failed": {"barrier for electrons": "an error in a change of 1.63 eV, against a bar of 0.50 and 1.60 for predicting no change"}}, "known_limit": "Against 12 measured cases on GaN and SiC, ten of this method's conduction edges were within about 0.8 eV, as often high as low. MgO's was about 3 eV too low, and that of an oxide of Al and Ti 1.5 eV too high. So a change in the barrier for electrons between insulators was no better than predicting none.", "caveats": ["By our own rule, a cell is partly crystallised if its cations' strongest Bragg peak is over half a perfect crystal's. Glassy ones have 0.15 to 0.4 of it, and some lie between.", "The hybrid's gaps of these glasses can miss those of real films by about 2 eV either way. Silica's is 9.9 eV against a measured 8.9 (Afanas'ev and Stesmans, 2000), and MgO's barriers on GaN are 2.3 eV for holes and 0.1 for electrons, against a measured 1.2 and 2.8 (Supardan and colleagues, 2019)."], "quench_ps": 13.8, "partly_crystallised": false, "strongest_bragg_peak_of_the_cations": 0.24, "barriers_ev": {"electrons": 0.654, "holes": 2.467}, "r2scan_gap_at_one_k_point_ev": 2.351, "largest_force_left_ev_angstrom": 0.076, "structure_from_learned_potential": {"lattice_angstrom": [[9.228, 5.328, 0.0], [-9.228, 5.328, 0.0], [0.0, 0.0, 45.316]], "sites_fractional": [["Si", 0.001, 0.5035, 0.605], ["Si", 0.1629, 0.8413, 0.6065], ["Si", 0.0002, 0.0035, 0.6031], ["Si", 0.1698, 0.3353, 0.6048], ["Si", 0.335, 0.6715, 0.6067], ["Si", 0.3406, 0.166, 0.6052], ["Si", 0.4919, 0.4978, 0.6068], ["Si", 0.6644, 0.8344, 0.6037], ["Si", 0.5005, 0.9991, 0.6031], ["Si", 0.6693, 0.335, 0.6041], ["Si", 0.8285, 0.678, 0.6079], ["Si", 0.8355, 0.1688, 0.6036], ["C", 0.1669, 0.6722, 0.5932], ["C", 0.3335, 0.9999, 0.5906], ["C", 0.1734, 0.1688, 0.5911], ["C", 0.3325, 0.5043, 0.5911], ["C", 0.4985, 0.8338, 0.5903], ["C", 0.5023, 0.3351, 0.592], ["C", 0.6602, 0.6642, 0.5915], ["C", 0.8327, 0.0023, 0.5901], ["C", 0.6679, 0.1689, 0.5901], ["C", 0.8331, 0.5062, 0.593], ["C", 0.9964, 0.8342, 0.5906], ["C", 0.002, 0.3366, 0.5907], ["Si", 0.1669, 0.6678, 0.5502], ["Si", 0.3326, 0.9998, 0.5491], ["Si", 0.1685, 0.167, 0.5494], ["Si", 0.3335, 0.5014, 0.5496], ["Si", 0.4993, 0.8327, 0.549], ["Si", 0.5003, 0.3337, 0.5495], ["Si", 0.6653, 0.6656, 0.5498], ["Si", 0.8331, 0.0003, 0.5489], ["Si", 0.6669, 0.1671, 0.5487], ["Si", 0.8331, 0.5017, 0.55], ["Si", 0.999, 0.8327, 0.5495], ["Si", 0.0007, 0.3341, 0.5492], ["C", 0.1667, 0.5, 0.5354], ["C", 0.3333, 0.8333, 0.5354], ["C", 0.1667, 1.0, 0.5354], ["C", 0.3333, 0.3333, 0.5354], ["C", 0.5, 0.6667, 0.5354], ["C", 0.5, 0.1667, 0.5354], ["C", 0.6667, 0.5, 0.5354], ["C", 0.8333, 0.8333, 0.5354], ["C", 0.6667, 1.0, 0.5354], ["C", 0.8333, 0.3333, 0.5354], ["C", 0.0, 0.6667, 0.5354], ["C", 0.0, 0.1667, 0.5354], ["Si", 0.1667, 0.5, 0.4936], ["Si", 0.3333, 0.8333, 0.4936], ["Si", 0.1667, 1.0, 0.4936], ["Si", 0.3333, 0.3333, 0.4936], ["Si", 0.5, 0.6667, 0.4936], ["Si", 0.5, 0.1667, 0.4936], ["Si", 0.6667, 0.5, 0.4936], ["Si", 0.8333, 0.8333, 0.4936], ["Si", 0.6667, 1.0, 0.4936], ["Si", 0.8333, 0.3333, 0.4936], ["Si", 0.0, 0.6667, 0.4936], ["Si", 0.0, 0.1667, 0.4936], ["C", 0.1667, 0.6667, 0.4797], ["C", 0.3333, 0.0, 0.4797], ["C", 0.1667, 0.1667, 0.4797], ["C", 0.3333, 0.5, 0.4797], ["C", 0.5, 0.8333, 0.4797], ["C", 0.5, 0.3333, 0.4797], ["C", 0.6667, 0.6667, 0.4797], ["C", 0.8333, 0.0, 0.4797], ["C", 0.6667, 0.1667, 0.4797], ["C", 0.8333, 0.5, 0.4797], ["C", 0.0, 0.8333, 0.4797], ["C", 0.0, 0.3333, 0.4797], ["Si", 0.1667, 0.6667, 0.438], ["Si", 0.3333, 0.0, 0.438], ["Si", 0.1667, 0.1667, 0.438], ["Si", 0.3333, 0.5, 0.438], ["Si", 0.5, 0.8333, 0.438], ["Si", 0.5, 0.3333, 0.438], ["Si", 0.6667, 0.6667, 0.438], ["Si", 0.8333, 0.0, 0.438], ["Si", 0.6667, 0.1667, 0.438], ["Si", 0.8333, 0.5, 0.438], ["Si", 0.0, 0.8333, 0.438], ["Si", 0.0, 0.3333, 0.438], ["C", 1.0, 0.5, 0.4243], ["C", 0.1667, 0.8333, 0.4243], ["C", 0.0, 0.0, 0.4243], ["C", 0.1667, 0.3333, 0.4243], ["C", 0.3333, 0.6667, 0.4243], ["C", 0.3333, 0.1667, 0.4243], ["C", 0.5, 0.5, 0.4243], ["C", 0.6667, 0.8333, 0.4243], ["C", 0.5, 1.0, 0.4243], ["C", 0.6667, 0.3333, 0.4243], ["C", 0.8333, 0.6667, 0.4243], ["C", 0.8333, 0.1667, 0.4243], ["Si", 1.0, 0.5, 0.3825], ["Si", 0.1667, 0.8333, 0.3825], ["Si", 0.0, 0.0, 0.3825], ["Si", 0.1667, 0.3333, 0.3825], ["Si", 0.3333, 0.6667, 0.3825], ["Si", 0.3333, 0.1667, 0.3825], ["Si", 0.5, 0.5, 0.3825], ["Si", 0.6667, 0.8333, 0.3825], ["Si", 0.5, 1.0, 0.3825], ["Si", 0.6667, 0.3333, 0.3825], ["Si", 0.8333, 0.6667, 0.3825], ["Si", 0.8333, 0.1667, 0.3825], ["C", 0.1667, 0.6667, 0.3686], ["C", 0.3333, 0.0, 0.3686], ["C", 0.1667, 0.1667, 0.3686], ["C", 0.3333, 0.5, 0.3686], ["C", 0.5, 0.8333, 0.3686], ["C", 0.5, 0.3333, 0.3686], ["C", 0.6667, 0.6667, 0.3686], ["C", 0.8333, 0.0, 0.3686], ["C", 0.6667, 0.1667, 0.3686], ["C", 0.8333, 0.5, 0.3686], ["C", 0.0, 0.8333, 0.3686], ["C", 0.0, 0.3333, 0.3686], ["H", 0.1667, 0.6667, 0.345], ["H", 0.3333, 0.0, 0.345], ["H", 0.1667, 0.1667, 0.345], ["H", 0.3333, 0.5, 0.345], ["H", 0.5, 0.8333, 0.345], ["H", 0.5, 0.3333, 0.345], ["H", 0.6667, 0.6667, 0.345], ["H", 0.8333, 0.0, 0.345], ["H", 0.6667, 0.1667, 0.345], ["H", 0.8333, 0.5, 0.345], ["H", 0.0, 0.8333, 0.345], ["H", 0.0, 0.3333, 0.345], ["Si", 0.0015, 0.5017, 0.0016], ["Si", 0.1656, 0.8328, 0.0013], ["Si", 0.9997, 0.0077, 0.9991], ["Si", 0.167, 0.3349, 0.0007], ["Si", 0.3298, 0.6669, 0.0], ["Si", 0.3313, 0.1608, 0.9989], ["Si", 0.4956, 0.496, 0.9962], ["Si", 0.6622, 0.839, 0.998], ["Si", 0.4984, 0.9993, 0.0037], ["Si", 0.6674, 0.331, 0.9993], ["Si", 0.8371, 0.6706, 0.9977], ["Si", 0.8366, 0.1686, 0.0013], ["C", 0.1659, 0.6681, 0.0152], ["C", 0.3305, 0.999, 0.0152], ["C", 0.169, 0.1687, 0.0136], ["C", 0.3347, 0.501, 0.013], ["C", 0.4972, 0.8309, 0.0147], ["C", 0.4988, 0.3315, 0.0117], ["C", 0.665, 0.6674, 0.0098], ["C", 0.8309, 0.999, 0.014], ["C", 0.6687, 0.1679, 0.0146], ["C", 0.8319, 0.5015, 0.0129], ["C", 0.9993, 0.8374, 0.0129], ["C", 0.0015, 0.3353, 0.0152], ["Si", 0.1669, 0.6671, 0.0561], ["Si", 0.3322, 0.9999, 0.0562], ["Si", 0.1673, 0.1669, 0.0553], ["Si", 0.3341, 0.5002, 0.0551], ["Si", 0.4996, 0.8323, 0.0559], ["Si", 0.4995, 0.3332, 0.0546], ["Si", 0.6662, 0.6667, 0.0539], ["Si", 0.8327, 0.9993, 0.0554], ["Si", 0.6676, 0.1675, 0.0559], ["Si", 0.8328, 0.5005, 0.0551], ["Si", 0.9994, 0.8341, 0.0551], ["Si", 0.0005, 0.3336, 0.0561], ["C", 0.1667, 0.5, 0.0693], ["C", 0.3333, 0.8333, 0.0693], ["C", 0.1667, 1.0, 0.0693], ["C", 0.3333, 0.3333, 0.0693], ["C", 0.5, 0.6667, 0.0693], ["C", 0.5, 0.1667, 0.0693], ["C", 0.6667, 0.5, 0.0693], ["C", 0.8333, 0.8333, 0.0693], ["C", 0.6667, 1.0, 0.0693], ["C", 0.8333, 0.3333, 0.0693], ["C", 0.0, 0.6667, 0.0693], ["C", 0.0, 0.1667, 0.0693], ["Si", 0.1667, 0.5, 0.1111], ["Si", 0.3333, 0.8333, 0.1111], ["Si", 0.1667, 1.0, 0.1111], ["Si", 0.3333, 0.3333, 0.1111], ["Si", 0.5, 0.6667, 0.1111], ["Si", 0.5, 0.1667, 0.1111], ["Si", 0.6667, 0.5, 0.1111], ["Si", 0.8333, 0.8333, 0.1111], ["Si", 0.6667, 1.0, 0.1111], ["Si", 0.8333, 0.3333, 0.1111], ["Si", 0.0, 0.6667, 0.1111], ["Si", 0.0, 0.1667, 0.1111], ["C", 0.1667, 0.6667, 0.125], ["C", 0.3333, 0.0, 0.125], ["C", 0.1667, 0.1667, 0.125], ["C", 0.3333, 0.5, 0.125], ["C", 0.5, 0.8333, 0.125], ["C", 0.5, 0.3333, 0.125], ["C", 0.6667, 0.6667, 0.125], ["C", 0.8333, 0.0, 0.125], ["C", 0.6667, 0.1667, 0.125], ["C", 0.8333, 0.5, 0.125], ["C", 0.0, 0.8333, 0.125], ["C", 0.0, 0.3333, 0.125], ["Si", 0.1667, 0.6667, 0.1667], ["Si", 0.3333, 0.0, 0.1667], ["Si", 0.1667, 0.1667, 0.1667], ["Si", 0.3333, 0.5, 0.1667], ["Si", 0.5, 0.8333, 0.1667], ["Si", 0.5, 0.3333, 0.1667], ["Si", 0.6667, 0.6667, 0.1667], ["Si", 0.8333, 0.0, 0.1667], ["Si", 0.6667, 0.1667, 0.1667], ["Si", 0.8333, 0.5, 0.1667], ["Si", 0.0, 0.8333, 0.1667], ["Si", 0.0, 0.3333, 0.1667], ["C", 1.0, 0.5, 0.1805], ["C", 0.1667, 0.8333, 0.1805], ["C", 0.0, 0.0, 0.1805], ["C", 0.1667, 0.3333, 0.1805], ["C", 0.3333, 0.6667, 0.1805], ["C", 0.3333, 0.1667, 0.1805], ["C", 0.5, 0.5, 0.1805], ["C", 0.6667, 0.8333, 0.1805], ["C", 0.5, 1.0, 0.1805], ["C", 0.6667, 0.3333, 0.1805], ["C", 0.8333, 0.6667, 0.1805], ["C", 0.8333, 0.1667, 0.1805], ["Si", 1.0, 0.5, 0.2222], ["Si", 0.1667, 0.8333, 0.2222], ["Si", 0.0, 0.0, 0.2222], ["Si", 0.1667, 0.3333, 0.2222], ["Si", 0.3333, 0.6667, 0.2222], ["Si", 0.3333, 0.1667, 0.2222], ["Si", 0.5, 0.5, 0.2222], ["Si", 0.6667, 0.8333, 0.2222], ["Si", 0.5, 1.0, 0.2222], ["Si", 0.6667, 0.3333, 0.2222], ["Si", 0.8333, 0.6667, 0.2222], ["Si", 0.8333, 0.1667, 0.2222], ["C", 0.1667, 0.6667, 0.2362], ["C", 0.3333, 0.0, 0.2362], ["C", 0.1667, 0.1667, 0.2362], ["C", 0.3333, 0.5, 0.2362], ["C", 0.5, 0.8333, 0.2362], ["C", 0.5, 0.3333, 0.2362], ["C", 0.6667, 0.6667, 0.2362], ["C", 0.8333, 0.0, 0.2362], ["C", 0.6667, 0.1667, 0.2362], ["C", 0.8333, 0.5, 0.2362], ["C", 0.0, 0.8333, 0.2362], ["C", 0.0, 0.3333, 0.2362], ["H", 0.1667, 0.6667, 0.2598], ["H", 0.3333, 0.0, 0.2598], ["H", 0.1667, 0.1667, 0.2598], ["H", 0.3333, 0.5, 0.2598], ["H", 0.5, 0.8333, 0.2598], ["H", 0.5, 0.3333, 0.2598], ["H", 0.6667, 0.6667, 0.2598], ["H", 0.8333, 0.0, 0.2598], ["H", 0.6667, 0.1667, 0.2598], ["H", 0.8333, 0.5, 0.2598], ["H", 0.0, 0.8333, 0.2598], ["H", 0.0, 0.3333, 0.2598], ["O", 0.1732, 0.1571, 0.7527], ["Ta", 0.5579, 0.9394, 0.9345], ["O", 0.5451, 0.8112, 0.9037], ["O", 0.9883, 0.4933, 0.6417], ["O", 0.732, 0.5309, 0.8584], ["Ta", 0.8377, 0.7441, 0.8538], ["O", 0.4463, 0.4065, 0.698], ["O", 0.1649, 0.8312, 0.9647], ["Ta", 0.1552, 0.5273, 0.9359], ["O", 0.6535, 0.2514, 0.8776], ["O", 0.1284, 0.5205, 0.8539], ["O", 0.2056, 0.1901, 0.6823], ["Ta", 0.7569, 0.8143, 0.6733], ["O", 0.8998, 0.1185, 0.7332], ["Ge", 0.2589, 0.9939, 0.8401], ["O", 0.5438, 0.3395, 0.913], ["O", 0.3181, 0.5299, 0.9164], ["Ge", 0.5682, 0.8328, 0.866], ["Ge", 0.9942, 0.183, 0.9435], ["O", 0.6673, 0.0148, 0.8573], ["O", 0.5649, 0.1306, 0.6944], ["O", 0.6743, 0.6456, 0.7611], ["O", 0.8596, 0.72, 0.8138], ["Ge", 0.3111, 0.3729, 0.669], ["O", 0.4064, 0.7306, 0.8478], ["O", 0.169, 0.8081, 0.7521], ["Ta", 0.5636, 0.3648, 0.8655], ["O", 0.8756, 0.7278, 0.8961], ["O", 0.5751, 0.9579, 0.7419], ["O", 0.8868, 0.565, 0.7664], ["O", 0.1259, 0.6627, 0.9152], ["Ta", 0.5716, 0.56, 0.722], ["O", 0.0793, 0.2454, 0.8549], ["Ta", 0.2802, 0.556, 0.7717], ["O", 0.6727, 0.3189, 0.9631], ["O", 0.7337, 0.9768, 0.6899], ["Ta", 0.2272, 0.6834, 0.8314], ["O", 0.2764, 0.1229, 0.866], ["O", 0.1993, 0.9295, 0.6999], ["O", 0.4902, 0.9979, 0.9685], ["Ta", 0.394, 0.4083, 0.9201], ["O", 0.1582, 0.8734, 0.6415], ["Ge", 0.4769, 0.9532, 0.7731], ["O", 0.9496, 0.0777, 0.9098], ["Ta", 0.0407, 0.3521, 0.8244], ["O", 0.3928, 0.9565, 0.9188], ["O", 0.02, 0.3412, 0.9215], ["O", 0.8455, 0.2904, 0.8304], ["Ge", 0.0474, 0.2201, 0.7553], ["O", 0.3274, 0.1386, 0.9623], ["O", 0.1151, 0.9215, 0.9173], ["O", 0.9717, 0.8751, 0.764], ["O", 0.1736, 0.3313, 0.6399], ["O", 0.948, 0.9204, 0.6901], ["O", 0.017, 0.5127, 0.9661], ["Ge", 0.3654, 0.6635, 0.6802], ["O", 0.4209, 0.994, 0.8378], ["O", 0.5051, 0.0022, 0.6392], ["Ta", 0.0911, 0.1157, 0.8809], ["O", 0.8168, 0.7066, 0.643], ["O", 0.3144, 0.6605, 0.9642], ["O", 0.4776, 0.4748, 0.9598], ["O", 0.3439, 0.6897, 0.6425], ["O", 0.3678, 0.1619, 0.643], ["Ta", 0.6337, 0.146, 0.8347], ["Ta", 0.7027, 0.3089, 0.9222], ["O", 0.6618, 0.4345, 0.7271], ["O", 0.0004, 0.0103, 0.6384], ["O", 0.9879, 0.9436, 0.8584], ["O", 0.8528, 0.4903, 0.9174], ["O", 0.0051, 0.0367, 0.9636], ["O", 0.6635, 0.8384, 0.639], ["O", 0.8521, 0.1766, 0.9657], ["Ge", 0.1601, 0.7622, 0.7148], ["O", 0.6749, 0.3141, 0.6428], ["Ge", 0.8574, 0.3335, 0.6577], ["O", 0.0069, 0.2217, 0.7933], ["Ge", 0.8433, 0.7007, 0.7749], ["O", 0.2518, 0.4816, 0.6871], ["O", 0.863, 0.6826, 0.9614], ["Ta", 0.7213, 0.1004, 0.7173], ["O", 0.3614, 0.768, 0.7877], ["O", 0.2299, 0.2322, 0.9138], ["O", 0.3153, 0.7539, 0.7054], ["O", 0.386, 0.0486, 0.7672], ["Ge", 0.5149, 0.1453, 0.6595], ["Ta", 0.1798, 0.99, 0.7659], ["O", 0.1588, 0.336, 0.9642], ["O", 0.4487, 0.4473, 0.8786], ["Ta", 0.1219, 0.9999, 0.6699], ["O", 0.9983, 0.6003, 0.709], ["O", 0.6945, 0.1202, 0.9216], ["O", 0.5455, 0.2727, 0.8291], ["O", 0.4239, 0.5794, 0.746], ["O", 0.7752, 0.2647, 0.7472], ["O", 0.6766, 0.7616, 0.8543], ["O", 0.7443, 0.6735, 0.7008], ["O", 0.282, 0.4574, 0.8038], ["O", 0.5412, 0.6985, 0.6909], ["O", 0.1254, 0.4094, 0.749], ["Ta", 0.8369, 0.449, 0.7323], ["Ta", 0.9778, 0.7095, 0.9267], ["O", 0.6447, 0.8637, 0.9625], ["O", 0.1482, 0.7981, 0.8449], ["O", 0.4652, 0.4745, 0.6424], ["O", 0.1829, 0.0108, 0.8071], ["O", 0.8378, 0.1797, 0.64], ["Ge", 0.2698, 0.9813, 0.9399], ["O", 0.1064, 0.5465, 0.8004], ["O", 0.6192, 0.0607, 0.7978], ["O", 0.8452, 0.3143, 0.6951]]}, "structure_after_r2scan": {"lattice_angstrom": [[9.228, 5.328, 0.0], [-9.228, 5.328, 0.0], [0.0, 0.0, 45.316]], "sites_fractional": [["Si", 0.001, 0.5016, 0.605], ["Si", 0.1637, 0.8397, 0.6063], ["Si", 0.0001, 0.0017, 0.6033], ["Si", 0.1694, 0.3336, 0.6048], ["Si", 0.3352, 0.6695, 0.6062], ["Si", 0.3409, 0.1646, 0.605], ["Si", 0.4922, 0.4961, 0.6065], ["Si", 0.6646, 0.8328, 0.6036], ["Si", 0.5004, 0.9974, 0.603], ["Si", 0.6693, 0.3332, 0.604], ["Si", 0.829, 0.6753, 0.6073], ["Si", 0.8351, 0.1667, 0.6033], ["C", 0.1669, 0.6705, 0.5932], ["C", 0.3338, 0.9986, 0.5905], ["C", 0.1726, 0.1672, 0.5913], ["C", 0.3323, 0.5023, 0.591], ["C", 0.499, 0.8325, 0.5903], ["C", 0.5027, 0.334, 0.5919], ["C", 0.6607, 0.663, 0.5914], ["C", 0.8329, 0.0006, 0.5902], ["C", 0.6676, 0.1673, 0.5901], ["C", 0.8334, 0.5046, 0.593], ["C", 0.9972, 0.8332, 0.5907], ["C", 0.0019, 0.335, 0.5908], ["Si", 0.1667, 0.6674, 0.5502], ["Si", 0.3326, 0.9995, 0.5491], ["Si", 0.1685, 0.1666, 0.5494], ["Si", 0.3335, 0.5011, 0.5496], ["Si", 0.4994, 0.8325, 0.549], ["Si", 0.5005, 0.3335, 0.5495], ["Si", 0.6652, 0.6654, 0.5497], ["Si", 0.8332, 0.0, 0.5489], ["Si", 0.6668, 0.1667, 0.5488], ["Si", 0.833, 0.5013, 0.5499], ["Si", 0.9991, 0.8327, 0.5494], ["Si", 0.0008, 0.3339, 0.5492], ["C", 0.1667, 0.5, 0.5354], ["C", 0.3333, 0.8333, 0.5354], ["C", 0.1667, 1.0, 0.5354], ["C", 0.3333, 0.3333, 0.5354], ["C", 0.5, 0.6667, 0.5354], ["C", 0.5, 0.1667, 0.5354], ["C", 0.6667, 0.5, 0.5354], ["C", 0.8333, 0.8333, 0.5354], ["C", 0.6667, 1.0, 0.5354], ["C", 0.8333, 0.3333, 0.5354], ["C", 0.0, 0.6667, 0.5354], ["C", 0.0, 0.1667, 0.5354], ["Si", 0.1667, 0.5, 0.4936], ["Si", 0.3333, 0.8333, 0.4936], ["Si", 0.1667, 1.0, 0.4936], ["Si", 0.3333, 0.3333, 0.4936], ["Si", 0.5, 0.6667, 0.4936], ["Si", 0.5, 0.1667, 0.4936], ["Si", 0.6667, 0.5, 0.4936], ["Si", 0.8333, 0.8333, 0.4936], ["Si", 0.6667, 1.0, 0.4936], ["Si", 0.8333, 0.3333, 0.4936], ["Si", 0.0, 0.6667, 0.4936], ["Si", 0.0, 0.1667, 0.4936], ["C", 0.1667, 0.6667, 0.4797], ["C", 0.3333, 0.0, 0.4797], ["C", 0.1667, 0.1667, 0.4797], ["C", 0.3333, 0.5, 0.4797], ["C", 0.5, 0.8333, 0.4797], ["C", 0.5, 0.3333, 0.4797], ["C", 0.6667, 0.6667, 0.4797], ["C", 0.8333, 0.0, 0.4797], ["C", 0.6667, 0.1667, 0.4797], ["C", 0.8333, 0.5, 0.4797], ["C", 0.0, 0.8333, 0.4797], ["C", 0.0, 0.3333, 0.4797], ["Si", 0.1667, 0.6667, 0.438], ["Si", 0.3333, 0.0, 0.438], ["Si", 0.1667, 0.1667, 0.438], ["Si", 0.3333, 0.5, 0.438], ["Si", 0.5, 0.8333, 0.438], ["Si", 0.5, 0.3333, 0.438], ["Si", 0.6667, 0.6667, 0.438], ["Si", 0.8333, 0.0, 0.438], ["Si", 0.6667, 0.1667, 0.438], ["Si", 0.8333, 0.5, 0.438], ["Si", 0.0, 0.8333, 0.438], ["Si", 0.0, 0.3333, 0.438], ["C", 1.0, 0.5, 0.4243], ["C", 0.1667, 0.8333, 0.4243], ["C", 0.0, 0.0, 0.4243], ["C", 0.1667, 0.3333, 0.4243], ["C", 0.3333, 0.6667, 0.4243], ["C", 0.3333, 0.1667, 0.4243], ["C", 0.5, 0.5, 0.4243], ["C", 0.6667, 0.8333, 0.4243], ["C", 0.5, 1.0, 0.4243], ["C", 0.6667, 0.3333, 0.4243], ["C", 0.8333, 0.6667, 0.4243], ["C", 0.8333, 0.1667, 0.4243], ["Si", 1.0, 0.5, 0.3825], ["Si", 0.1667, 0.8333, 0.3825], ["Si", 0.0, 0.0, 0.3825], ["Si", 0.1667, 0.3333, 0.3825], ["Si", 0.3333, 0.6667, 0.3825], ["Si", 0.3333, 0.1667, 0.3825], ["Si", 0.5, 0.5, 0.3825], ["Si", 0.6667, 0.8333, 0.3825], ["Si", 0.5, 1.0, 0.3825], ["Si", 0.6667, 0.3333, 0.3825], ["Si", 0.8333, 0.6667, 0.3825], ["Si", 0.8333, 0.1667, 0.3825], ["C", 0.1667, 0.6667, 0.3686], ["C", 0.3333, 0.0, 0.3686], ["C", 0.1667, 0.1667, 0.3686], ["C", 0.3333, 0.5, 0.3686], ["C", 0.5, 0.8333, 0.3686], ["C", 0.5, 0.3333, 0.3686], ["C", 0.6667, 0.6667, 0.3686], ["C", 0.8333, 0.0, 0.3686], ["C", 0.6667, 0.1667, 0.3686], ["C", 0.8333, 0.5, 0.3686], ["C", 0.0, 0.8333, 0.3686], ["C", 0.0, 0.3333, 0.3686], ["H", 0.1667, 0.6667, 0.345], ["H", 0.3333, 0.0, 0.345], ["H", 0.1667, 0.1667, 0.345], ["H", 0.3333, 0.5, 0.345], ["H", 0.5, 0.8333, 0.345], ["H", 0.5, 0.3333, 0.345], ["H", 0.6667, 0.6667, 0.345], ["H", 0.8333, 0.0, 0.345], ["H", 0.6667, 0.1667, 0.345], ["H", 0.8333, 0.5, 0.345], ["H", 0.0, 0.8333, 0.345], ["H", 0.0, 0.3333, 0.345], ["Si", 0.0017, 0.5001, 0.0014], ["Si", 0.1659, 0.831, 0.0014], ["Si", 0.9997, 0.0053, 0.9993], ["Si", 0.167, 0.3329, 0.0008], ["Si", 0.3302, 0.6645, 0.0001], ["Si", 0.3314, 0.1593, 0.9991], ["Si", 0.4966, 0.4943, 0.9964], ["Si", 0.6627, 0.8371, 0.9984], ["Si", 0.498, 0.9971, 0.0034], ["Si", 0.6671, 0.3288, 0.9995], ["Si", 0.8373, 0.6684, 0.9978], ["Si", 0.8364, 0.1668, 0.0013], ["C", 0.1662, 0.6665, 0.015], ["C", 0.3309, 0.9975, 0.015], ["C", 0.169, 0.167, 0.0136], ["C", 0.335, 0.4992, 0.013], ["C", 0.497, 0.8293, 0.0147], ["C", 0.4992, 0.33, 0.0118], ["C", 0.6657, 0.6659, 0.0097], ["C", 0.8313, 0.9977, 0.0141], ["C", 0.668, 0.1655, 0.0144], ["C", 0.8322, 0.4996, 0.0128], ["C", 0.9996, 0.8356, 0.0128], ["C", 0.0014, 0.3338, 0.015], ["Si", 0.1669, 0.6668, 0.056], ["Si", 0.3322, 0.9995, 0.0561], ["Si", 0.1673, 0.1667, 0.0554], ["Si", 0.334, 0.4998, 0.0551], ["Si", 0.4994, 0.8319, 0.0558], ["Si", 0.4994, 0.3327, 0.0546], ["Si", 0.6663, 0.6664, 0.054], ["Si", 0.8326, 0.999, 0.0555], ["Si", 0.6674, 0.1668, 0.0559], ["Si", 0.8329, 0.5, 0.0551], ["Si", 0.9995, 0.8338, 0.0551], ["Si", 0.0004, 0.3335, 0.056], ["C", 0.1667, 0.5, 0.0693], ["C", 0.3333, 0.8333, 0.0693], ["C", 0.1667, 1.0, 0.0693], ["C", 0.3333, 0.3333, 0.0693], ["C", 0.5, 0.6667, 0.0693], ["C", 0.5, 0.1667, 0.0693], ["C", 0.6667, 0.5, 0.0693], ["C", 0.8333, 0.8333, 0.0693], ["C", 0.6667, 1.0, 0.0693], ["C", 0.8333, 0.3333, 0.0693], ["C", 0.0, 0.6667, 0.0693], ["C", 0.0, 0.1667, 0.0693], ["Si", 0.1667, 0.5, 0.1111], ["Si", 0.3333, 0.8333, 0.1111], ["Si", 0.1667, 1.0, 0.1111], ["Si", 0.3333, 0.3333, 0.1111], ["Si", 0.5, 0.6667, 0.1111], ["Si", 0.5, 0.1667, 0.1111], ["Si", 0.6667, 0.5, 0.1111], ["Si", 0.8333, 0.8333, 0.1111], ["Si", 0.6667, 1.0, 0.1111], ["Si", 0.8333, 0.3333, 0.1111], ["Si", 0.0, 0.6667, 0.1111], ["Si", 0.0, 0.1667, 0.1111], ["C", 0.1667, 0.6667, 0.125], ["C", 0.3333, 0.0, 0.125], ["C", 0.1667, 0.1667, 0.125], ["C", 0.3333, 0.5, 0.125], ["C", 0.5, 0.8333, 0.125], ["C", 0.5, 0.3333, 0.125], ["C", 0.6667, 0.6667, 0.125], ["C", 0.8333, 0.0, 0.125], ["C", 0.6667, 0.1667, 0.125], ["C", 0.8333, 0.5, 0.125], ["C", 0.0, 0.8333, 0.125], ["C", 0.0, 0.3333, 0.125], ["Si", 0.1667, 0.6667, 0.1667], ["Si", 0.3333, 0.0, 0.1667], ["Si", 0.1667, 0.1667, 0.1667], ["Si", 0.3333, 0.5, 0.1667], ["Si", 0.5, 0.8333, 0.1667], ["Si", 0.5, 0.3333, 0.1667], ["Si", 0.6667, 0.6667, 0.1667], ["Si", 0.8333, 0.0, 0.1667], ["Si", 0.6667, 0.1667, 0.1667], ["Si", 0.8333, 0.5, 0.1667], ["Si", 0.0, 0.8333, 0.1667], ["Si", 0.0, 0.3333, 0.1667], ["C", 1.0, 0.5, 0.1805], ["C", 0.1667, 0.8333, 0.1805], ["C", 0.0, 0.0, 0.1805], ["C", 0.1667, 0.3333, 0.1805], ["C", 0.3333, 0.6667, 0.1805], ["C", 0.3333, 0.1667, 0.1805], ["C", 0.5, 0.5, 0.1805], ["C", 0.6667, 0.8333, 0.1805], ["C", 0.5, 1.0, 0.1805], ["C", 0.6667, 0.3333, 0.1805], ["C", 0.8333, 0.6667, 0.1805], ["C", 0.8333, 0.1667, 0.1805], ["Si", 1.0, 0.5, 0.2222], ["Si", 0.1667, 0.8333, 0.2222], ["Si", 0.0, 0.0, 0.2222], ["Si", 0.1667, 0.3333, 0.2222], ["Si", 0.3333, 0.6667, 0.2222], ["Si", 0.3333, 0.1667, 0.2222], ["Si", 0.5, 0.5, 0.2222], ["Si", 0.6667, 0.8333, 0.2222], ["Si", 0.5, 1.0, 0.2222], ["Si", 0.6667, 0.3333, 0.2222], ["Si", 0.8333, 0.6667, 0.2222], ["Si", 0.8333, 0.1667, 0.2222], ["C", 0.1667, 0.6667, 0.2362], ["C", 0.3333, 0.0, 0.2362], ["C", 0.1667, 0.1667, 0.2362], ["C", 0.3333, 0.5, 0.2362], ["C", 0.5, 0.8333, 0.2362], ["C", 0.5, 0.3333, 0.2362], ["C", 0.6667, 0.6667, 0.2362], ["C", 0.8333, 0.0, 0.2362], ["C", 0.6667, 0.1667, 0.2362], ["C", 0.8333, 0.5, 0.2362], ["C", 0.0, 0.8333, 0.2362], ["C", 0.0, 0.3333, 0.2362], ["H", 0.1667, 0.6667, 0.2598], ["H", 0.3333, 0.0, 0.2598], ["H", 0.1667, 0.1667, 0.2598], ["H", 0.3333, 0.5, 0.2598], ["H", 0.5, 0.8333, 0.2598], ["H", 0.5, 0.3333, 0.2598], ["H", 0.6667, 0.6667, 0.2598], ["H", 0.8333, 0.0, 0.2598], ["H", 0.6667, 0.1667, 0.2598], ["H", 0.8333, 0.5, 0.2598], ["H", 0.0, 0.8333, 0.2598], ["H", 0.0, 0.3333, 0.2598], ["O", 0.173, 0.1432, 0.7527], ["Ta", 0.5552, 0.9304, 0.9346], ["O", 0.5375, 0.8001, 0.9038], ["O", 0.9877, 0.49, 0.6418], ["O", 0.7321, 0.5161, 0.8588], ["Ta", 0.8433, 0.7299, 0.8543], ["O", 0.4492, 0.4001, 0.6974], ["O", 0.166, 0.8285, 0.9644], ["Ta", 0.158, 0.5198, 0.9359], ["O", 0.6578, 0.2406, 0.878], ["O", 0.1405, 0.5112, 0.8535], ["O", 0.2067, 0.1856, 0.6819], ["Ta", 0.7604, 0.8097, 0.6723], ["O", 0.899, 0.1068, 0.7335], ["Ge", 0.2635, 0.9812, 0.8401], ["O", 0.5442, 0.3254, 0.9132], ["O", 0.3176, 0.5187, 0.916], ["Ge", 0.5721, 0.8209, 0.8665], ["Ge", 0.9934, 0.1765, 0.9437], ["O", 0.6713, 0.0024, 0.8577], ["O", 0.566, 0.1253, 0.6943], ["O", 0.6778, 0.635, 0.7605], ["O", 0.8559, 0.705, 0.814], ["Ge", 0.3122, 0.3683, 0.6684], ["O", 0.4184, 0.7147, 0.8463], ["O", 0.1781, 0.7994, 0.7519], ["Ta", 0.5637, 0.3492, 0.866], ["O", 0.8839, 0.7147, 0.8963], ["O", 0.5766, 0.9484, 0.7417], ["O", 0.8901, 0.5521, 0.7667], ["O", 0.1309, 0.6574, 0.915], ["Ta", 0.5766, 0.5538, 0.7208], ["O", 0.0855, 0.2301, 0.8549], ["Ta", 0.2846, 0.5433, 0.771], ["O", 0.6722, 0.3131, 0.9633], ["O", 0.736, 0.9727, 0.6894], ["Ta", 0.2392, 0.6765, 0.8309], ["O", 0.2841, 0.1128, 0.8659], ["O", 0.1965, 0.9244, 0.701], ["O", 0.4855, 0.9915, 0.9679], ["Ta", 0.3984, 0.4011, 0.9205], ["O", 0.1592, 0.8708, 0.6415], ["Ge", 0.4809, 0.9417, 0.7734], ["O", 0.9543, 0.0729, 0.9097], ["Ta", 0.0467, 0.3396, 0.8252], ["O", 0.3951, 0.9571, 0.9182], ["O", 0.0196, 0.3344, 0.9216], ["O", 0.8514, 0.2766, 0.8314], ["Ge", 0.0482, 0.2071, 0.7551], ["O", 0.3271, 0.1369, 0.9623], ["O", 0.117, 0.918, 0.9172], ["O", 0.9775, 0.8605, 0.7649], ["O", 0.1737, 0.3286, 0.64], ["O", 0.9491, 0.9146, 0.6904], ["O", 0.0191, 0.5116, 0.9657], ["Ge", 0.3699, 0.66, 0.6793], ["O", 0.4237, 0.976, 0.8382], ["O", 0.5054, 0.9996, 0.6392], ["Ta", 0.0956, 0.1007, 0.8818], ["O", 0.8179, 0.7022, 0.6426], ["O", 0.316, 0.6559, 0.964], ["O", 0.4812, 0.4722, 0.96], ["O", 0.3434, 0.6857, 0.6421], ["O", 0.3703, 0.1608, 0.6429], ["Ta", 0.6391, 0.1341, 0.8349], ["Ta", 0.7056, 0.2987, 0.9229], ["O", 0.6697, 0.4296, 0.7255], ["O", 0.998, 0.0051, 0.6389], ["O", 0.9959, 0.9293, 0.8588], ["O", 0.8547, 0.4803, 0.9182], ["O", 0.0045, 0.0321, 0.9637], ["O", 0.6621, 0.8341, 0.639], ["O", 0.8522, 0.174, 0.9656], ["Ge", 0.1645, 0.7564, 0.7143], ["O", 0.6762, 0.3114, 0.6431], ["Ge", 0.8575, 0.3292, 0.6573], ["O", 0.0125, 0.2137, 0.7934], ["Ge", 0.8447, 0.686, 0.775], ["O", 0.2566, 0.4789, 0.6871], ["O", 0.8632, 0.6781, 0.9614], ["Ta", 0.7214, 0.0931, 0.7168], ["O", 0.3656, 0.7577, 0.788], ["O", 0.2356, 0.2244, 0.9136], ["O", 0.321, 0.7538, 0.7038], ["O", 0.3909, 0.0385, 0.7687], ["Ge", 0.5159, 0.1423, 0.6595], ["Ta", 0.1845, 0.979, 0.766], ["O", 0.1586, 0.3322, 0.9641], ["O", 0.4572, 0.4413, 0.8796], ["Ta", 0.1224, 0.9948, 0.6699], ["O", 0.0046, 0.5924, 0.709], ["O", 0.6958, 0.1079, 0.9214], ["O", 0.549, 0.2566, 0.8295], ["O", 0.4292, 0.5751, 0.7447], ["O", 0.7748, 0.2547, 0.747], ["O", 0.6868, 0.7537, 0.8572], ["O", 0.7484, 0.6685, 0.6999], ["O", 0.2949, 0.4441, 0.8017], ["O", 0.5452, 0.6937, 0.6902], ["O", 0.1294, 0.3959, 0.7484], ["Ta", 0.8413, 0.4393, 0.7319], ["Ta", 0.984, 0.7024, 0.9279], ["O", 0.6452, 0.8603, 0.9627], ["O", 0.152, 0.7844, 0.8444], ["O", 0.4653, 0.4716, 0.6422], ["O", 0.1867, 0.9989, 0.8074], ["O", 0.8374, 0.1758, 0.6398], ["Ge", 0.2729, 0.9803, 0.94], ["O", 0.117, 0.5337, 0.8006], ["O", 0.6241, 0.0467, 0.7983], ["O", 0.8483, 0.3063, 0.6948]]}, "definitions": "The barrier for holes is the channel's valence edge less the insulator's, and that for electrons is the insulator's conduction edge less the channel's. By our own rule, the glass's valence edge passes over one filled level for every 20 anions, which in oxides usually puts it 0.2 to 0.7 eV under the highest, and with nitrogen can put it further. Its conduction edge passes over up to as many empty levels that are spread over fewer than ten atoms.", "run_times": ["r²SCAN and HSE06 on the channel's crystal (8 atoms): 8 s on 16 vCPUs (Intel Xeon).", "melt, quench and vibrations of the glass with PET-MAD, 6 runs (99 atoms): 1,919 to 2,270 s each on 4 vCPUs (AMD EPYC).", "r²SCAN relaxation of the glass in the DFT code, 6 runs (99 atoms): 188 to 647 s each on 16 vCPUs (AMD EPYC, Intel Xeon).", "levels of the glass in the DFT code, once with HSE06 and twice with dielectric-dependent PBE0, 6 runs (99 atoms): 262 to 554 s each on 16 vCPUs (AMD EPYC, Intel Xeon).", "melt and quench of the insulator on the channel with PET-MAD, 10 runs (279 atoms): 1,323 to 2,116 s each on 16 vCPUs (AMD EPYC).", "r²SCAN relaxation of the stack in the DFT code, 10 runs (375 atoms): 191 to 733 s each on 16 vCPUs (AMD EPYC, Intel Xeon)."]}